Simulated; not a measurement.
{"material": "amorphous SiO₂/largely crystalline HfO₂ with an oxide layer of 75% Nb and 25% Lu", "family": "dipole layers between amorphous silica and largely crystalline hafnia", "design": {"dopant": "Lu", "codopant": "Nb", "share": 75}, "added_cations_1e14_per_cm2": {"Lu": 1.81, "Nb": 5.44}, "method": "Learned potentials made this structure. NEP89 quenched the two films, and PET-MAD relaxed them, and then, with every mass set to 25 u, melted the middle of the stack at 5000 K, held it at 3200 K for 4.5 ps, cooled it to 1400 K in 9 ps and then to 100 K, and relaxed it. r²SCAN at 500 eV (PAW, Γ point, dipole correction) then relaxed it for up to 12 steps, towards 0.12 eV/Å. Atoms tagged 0 stayed where the potentials put them, and those tagged 2 moved as one body. The undoped stacks' and crystalline oxides' values were calculated beforehand in the DFT code, with the same PAW files. A threshold shift is the vacuum step of a blank, which is the same stack with a layer of HfO₂, less this stack's.", "check_against_measurements": "This method missed its check: for six elements, differences between mean shifts were 0.32 V off, where 0.25 was allowed and predicting no change gives 0.44. That supports a large change's direction, and not its size. The other quantities are unchecked. No measured shift was compared for Lu. No measured shift was compared for Nb.", "limits": "There is no silicon channel, gate metal or fixed charge, and the layer was put at the interface by hand. The potentials have no explicit long-range electrostatics. PET-MAD's energies favour large dipoles more than r²SCAN's do, so it probably exaggerates differences between layers. The slab's free faces can set its gap. The melt's height is fixed by an assumed volume for each oxide, which the added thickness mostly repeats.", "note": "This is one small glass. Its step scatters from glass to glass by 0.6 to 1.2 V, depending on the layer, so only the mean of many is a prediction. A state's shares are as the DFT code divides it among the atoms, and another division would give other shares.", "zero_of_the_shifts": "The blank only adds HfO₂ to HfO₂, which should shift nothing, yet its vacuum step lies 0.26 ± 0.05 V from that of the stack with no layer, for an unknown cause. So the zero of these shifts is unsure by about that much, and those from the blank were mostly more negative than the measured ones. This layer's mean shift is negative from the blank and positive from the stack with no layer, so the calculation doesn't show which way it moves a threshold.", "threshold_shift_of_all_cells_V": {"mean": -0.07, "standard_error": 0.066, "cells": 128, "mean_from_the_stack_with_no_layer": 0.194}, "r2SCAN": {"vacuum_step_hafnia_less_silica_eV": -0.856, "slab_gap_eV": 3.581, "highest_filled_state_shares": {"O": 0.95, "Si": 0.0, "Hf": 0.05, "Lu": 0.0, "Nb": 0.0}, "lowest_empty_state_shares": {"O": 0.32, "Si": 0.0, "Hf": 0.03, "Lu": 0.01, "Nb": 0.63}, "threshold_shift_V": -0.495, "largest_force_left_eV_per_angstrom": 0.109, "dopants": {"Lu": {"effective_coordination_number": 5.21, "oxygen_bond_angstrom": 2.218, "share_of_its_oxygens_on_Si": 0.1, "share_of_its_oxygens_on_Hf": 0.3}, "Nb": {"effective_coordination_number": 4.62, "oxygen_bond_angstrom": 1.919, "share_of_its_oxygens_on_Si": 0.07, "share_of_its_oxygens_on_Hf": 0.64}}, "Si_O_Si_bridges": 47, "oxygens_on_one_Si": 2, "O_O_bonds": 0}, "structure_from_the_learned_potentials": {"cell_angstrom": [10.5, 10.5, 29.0], "elements": "O O O O Si O O Si O Si O Si O O O O O Si Si O O Si Si Si O Si O O O Si O O O Si Si O O O Si O Si O O Si O Si O O Si O O O O O Si O O O O O O Si O Si Si O O O Si O O Si O O Hf O O O O O Hf O Hf Hf O O O Hf Hf O Hf Hf O O Hf Hf O O O O O O O O O Hf O O Hf Hf O O O O O O O Hf O O O Hf Hf Hf O Hf Hf O O O Hf O O O Hf O O O Hf O Hf O Hf O O O Lu O O O Nb Nb O O Lu O O O Nb Nb O O O O Nb O O Nb O O", "tags": "11101010110011101010101001111111010100000111000000000001100111001111000111221212221211212222211111112212122121221211212111211122221221122111212211111111111111111111111111", "positions_angstrom": [[2.692, 6.004, 11.261], [7.635, 8.364, 9.391], [9.848, 2.282, 11.852], [5.884, 2.443, 5.308], [0.738, 1.64, 11.31], [0.564, 1.267, 5.223], [7.108, 2.005, 11.762], [8.22, 1.629, 8.108], [8.795, 6.196, 9.448], [3.812, 5.36, 10.263], [4.979, 0.571, 7.074], [3.121, 4.092, 7.491], [6.52, 10.043, 11.26], [0.455, 9.278, 9.54], [0.792, 7.833, 11.72], [8.508, 2.124, 5.069], [9.041, 9.241, 11.407], [9.2, 8.319, 5.685], [1.468, 8.27, 8.783], [8.0, 7.351, 5.079], [5.706, 1.134, 9.513], [5.835, 0.018, 8.327], [7.527, 8.83, 10.942], [1.862, 1.843, 8.585], [3.276, 1.653, 5.439], [4.356, 7.812, 8.866], [8.524, 1.92, 9.629], [3.176, 4.959, 8.842], [6.894, 7.714, 11.911], [1.22, 6.491, 10.855], [0.18, 5.293, 11.217], [1.056, 6.781, 9.287], [7.012, 6.582, 7.356], [9.033, 5.546, 10.941], [3.934, 6.487, 5.978], [2.969, 8.498, 9.362], [9.583, 1.3, 7.305], [5.411, 6.386, 5.284], [4.66, 1.943, 6.258], [0.157, 7.94, 5.036], [6.974, 6.236, 5.755], [0.794, 0.074, 11.782], [3.194, 1.954, 9.513], [8.448, 2.587, 11.086], [1.915, 0.639, 7.494], [9.534, 1.0, 5.702], [1.792, 3.168, 7.623], [2.84, 7.321, 5.119], [8.152, 7.243, 8.317], [7.395, 0.229, 7.92], [2.162, 9.77, 5.233], [4.149, 7.168, 7.42], [7.429, 4.682, 5.437], [3.195, 5.057, 6.203], [1.643, 8.293, 5.616], [3.453, 4.421, 13.844], [4.812, 6.618, 9.906], [9.048, 9.944, 5.434], [7.467, 2.858, 7.35], [8.244, 4.161, 10.918], [4.258, 3.96, 10.95], [5.981, 1.042, 11.107], [4.41, 3.12, 7.347], [1.981, 0.748, 5.848], [3.526, 2.485, 11.023], [0.682, 1.707, 9.675], [5.362, 9.05, 8.72], [2.069, 2.468, 11.765], [7.337, 3.072, 5.742], [9.196, 7.953, 7.288], [1.437, 8.235, 7.213], [0.132, 9.246, 11.141], [5.713, 0.84, 18.181], [0.461, 8.479, 20.184], [2.153, 0.46, 23.536], [0.401, 6.859, 23.96], [2.124, 3.092, 18.534], [2.157, 9.707, 21.952], [7.377, 0.588, 20.085], [5.654, 9.714, 21.948], [9.152, 0.461, 23.534], [5.654, 7.187, 22.149], [9.087, 9.871, 19.803], [5.653, 0.464, 23.532], [0.484, 7.702, 16.492], [7.352, 3.331, 20.275], [5.653, 1.937, 22.142], [7.388, 2.028, 18.537], [7.405, 8.301, 22.432], [7.404, 4.418, 23.905], [5.653, 5.713, 23.537], [0.405, 3.046, 22.434], [3.905, 4.418, 23.909], [0.44, 3.298, 20.371], [4.225, 5.972, 14.943], [0.374, 1.944, 18.751], [10.388, 10.353, 15.463], [7.593, 5.871, 19.739], [3.917, 5.798, 20.158], [3.741, 0.588, 19.718], [0.404, 4.416, 23.905], [9.154, 7.182, 22.139], [9.073, 0.644, 18.224], [7.407, 6.861, 23.959], [7.361, 8.57, 20.232], [7.404, 3.051, 22.431], [2.154, 7.179, 22.146], [3.876, 4.656, 16.316], [3.902, 8.299, 22.436], [9.218, 4.66, 19.872], [7.404, 9.668, 23.907], [0.402, 9.666, 23.903], [5.666, 3.328, 18.312], [2.154, 1.929, 22.144], [0.388, 0.5, 20.164], [3.821, 8.569, 20.274], [3.902, 6.859, 23.964], [5.665, 4.643, 19.83], [9.155, 1.932, 22.144], [9.214, 3.128, 18.62], [3.981, 3.303, 20.248], [2.188, 4.609, 19.859], [3.903, 3.05, 22.434], [3.892, 7.196, 18.691], [9.69, 5.434, 17.782], [2.084, 9.87, 19.744], [2.153, 5.71, 23.537], [5.653, 4.465, 21.95], [3.903, 1.609, 23.96], [3.905, 9.668, 23.909], [4.017, 2.135, 18.346], [7.402, 1.611, 23.958], [9.151, 9.71, 21.949], [2.179, 6.012, 18.33], [5.612, 10.046, 19.805], [9.154, 4.459, 21.948], [0.404, 1.608, 23.963], [0.37, 5.808, 20.1], [0.442, 7.129, 18.552], [2.231, 8.485, 18.181], [9.153, 5.712, 23.531], [5.591, 8.584, 18.402], [0.404, 8.296, 22.431], [2.156, 4.458, 21.953], [9.316, 7.338, 14.541], [4.558, 1.471, 11.768], [0.063, 5.825, 13.911], [3.945, 7.38, 16.497], [9.136, 4.594, 14.826], [0.206, 2.397, 16.649], [1.337, 0.838, 15.894], [2.63, 3.546, 15.276], [2.582, 9.835, 15.442], [5.609, 6.095, 18.339], [9.02, 8.786, 16.068], [7.492, 7.341, 16.739], [1.692, 1.977, 14.456], [3.267, 2.043, 16.437], [2.258, 8.132, 15.998], [9.426, 3.904, 16.494], [1.118, 4.612, 15.433], [2.381, 6.984, 14.492], [1.615, 0.493, 17.895], [6.075, 6.309, 14.314], [7.521, 7.343, 13.692], [9.114, 8.321, 18.372], [8.809, 6.232, 12.384], [7.122, 7.367, 18.494], [7.867, 2.965, 16.619], [7.41, 8.955, 14.475]]}, "structure_after_r2SCAN": {"cell_angstrom": [10.5, 10.5, 29.0], "elements": "O O O O Si O O Si O Si O Si O O O O O Si Si O O Si Si Si O Si O O O Si O O O Si Si O O O Si O Si O O Si O Si O O Si O O O O O Si O O O O O O Si O Si Si O O O Si O O Si O O Hf O O O O O Hf O Hf Hf O O O Hf Hf O Hf Hf O O Hf Hf O O O O O O O O O Hf O O Hf Hf O O O O O O O Hf O O O Hf Hf Hf O Hf Hf O O O Hf O O O Hf O O O Hf O Hf O Hf O O O Lu O O O Nb Nb O O Lu O O O Nb Nb O O O O Nb O O Nb O O", "tags": "11101010110011101010101001111111010100000111000000000001100111001111000111221212221211212222211111112212122121221211212111211122221221122111212211111111111111111111111111", "positions_angstrom": [[2.628, 5.966, 11.271], [7.617, 8.382, 9.346], [9.835, 2.314, 11.84], [5.884, 2.443, 5.308], [0.703, 1.611, 11.298], [0.564, 1.267, 5.223], [7.106, 1.985, 11.77], [8.22, 1.629, 8.108], [8.788, 6.201, 9.423], [3.762, 5.351, 10.272], [4.979, 0.571, 7.074], [3.121, 4.092, 7.491], [6.498, 10.014, 11.29], [0.375, 9.235, 9.506], [0.736, 7.828, 11.69], [8.508, 2.124, 5.069], [8.967, 9.137, 11.422], [9.2, 8.319, 5.685], [1.426, 8.236, 8.788], [8.0, 7.351, 5.079], [5.712, 1.118, 9.527], [5.835, 0.018, 8.327], [7.458, 8.777, 10.914], [1.862, 1.843, 8.585], [3.276, 1.653, 5.439], [4.318, 7.816, 8.874], [8.527, 1.79, 9.645], [3.152, 4.947, 8.843], [6.725, 7.597, 11.713], [1.151, 6.462, 10.886], [0.085, 5.281, 11.225], [1.037, 6.744, 9.301], [7.012, 6.582, 7.356], [8.956, 5.485, 10.883], [3.934, 6.487, 5.978], [2.925, 8.496, 9.36], [9.583, 1.3, 7.305], [5.411, 6.386, 5.284], [4.66, 1.943, 6.258], [0.157, 7.94, 5.036], [6.974, 6.236, 5.755], [0.685, 0.044, 11.74], [3.195, 1.949, 9.506], [8.432, 2.542, 11.054], [1.915, 0.639, 7.494], [9.534, 1.0, 5.702], [1.792, 3.168, 7.623], [2.84, 7.321, 5.119], [8.152, 7.243, 8.317], [7.395, 0.229, 7.92], [2.162, 9.77, 5.233], [4.149, 7.168, 7.42], [7.429, 4.682, 5.437], [3.195, 5.057, 6.203], [1.643, 8.293, 5.616], [2.824, 4.113, 13.673], [4.751, 6.614, 9.913], [9.048, 9.944, 5.434], [7.467, 2.858, 7.35], [8.216, 4.084, 10.716], [4.218, 3.95, 10.962], [5.975, 1.016, 11.122], [4.41, 3.12, 7.347], [1.981, 0.748, 5.848], [3.509, 2.46, 11.025], [0.673, 1.708, 9.663], [5.324, 9.06, 8.731], [2.058, 2.374, 11.759], [7.337, 3.072, 5.742], [9.196, 7.953, 7.288], [1.437, 8.235, 7.213], [0.047, 9.205, 11.106], [5.044, 0.331, 18.031], [-0.177, 7.961, 20.01], [1.487, -0.07, 23.368], [-0.265, 6.329, 23.792], [1.466, 2.622, 18.368], [1.491, 9.177, 21.784], [6.734, 0.075, 19.904], [4.988, 9.184, 21.781], [8.486, -0.069, 23.366], [4.988, 6.657, 21.981], [8.44, 9.364, 19.634], [4.987, -0.066, 23.365], [-0.118, 7.193, 16.308], [6.695, 2.807, 20.103], [4.987, 1.407, 21.975], [6.718, 1.516, 18.359], [6.739, 7.771, 22.264], [6.738, 3.888, 23.738], [4.987, 5.183, 23.369], [-0.261, 2.516, 22.266], [3.239, 3.888, 23.741], [-0.227, 2.778, 20.198], [3.649, 5.636, 14.72], [-0.269, 1.445, 18.572], [9.916, 9.84, 15.297], [6.94, 5.347, 19.562], [3.263, 5.276, 19.993], [3.087, 0.073, 19.598], [-0.262, 3.886, 23.738], [8.488, 6.652, 21.972], [8.412, 0.093, 18.005], [6.741, 6.331, 23.791], [6.709, 8.054, 20.058], [6.738, 2.521, 22.264], [1.488, 6.649, 21.978], [3.444, 4.259, 16.085], [3.236, 7.769, 22.268], [8.556, 4.133, 19.706], [6.738, 9.138, 23.739], [-0.264, 9.136, 23.735], [5.003, 2.823, 18.152], [1.488, 1.399, 21.977], [-0.281, -0.008, 19.978], [3.149, 8.048, 20.118], [3.236, 6.329, 23.796], [5.015, 4.136, 19.665], [8.489, 1.402, 21.977], [8.55, 2.603, 18.444], [3.321, 2.781, 20.084], [1.522, 4.114, 19.703], [3.237, 2.52, 22.266], [3.243, 6.687, 18.536], [9.014, 4.931, 17.616], [1.429, 9.361, 19.588], [1.487, 5.18, 23.37], [4.987, 3.935, 21.783], [3.237, 1.079, 23.792], [3.239, 9.138, 23.741], [3.355, 1.619, 18.228], [6.737, 1.081, 23.79], [8.485, 9.18, 21.781], [1.531, 5.52, 18.179], [4.946, 9.541, 19.657], [8.489, 3.929, 21.78], [-0.262, 1.078, 23.796], [-0.301, 5.294, 19.928], [-0.216, 6.601, 18.375], [1.594, 8.009, 18.002], [8.487, 5.182, 23.364], [4.916, 8.091, 18.267], [-0.261, 7.766, 22.263], [1.49, 3.928, 21.785], [8.6, 6.826, 14.615], [4.55, 1.456, 11.765], [-0.39, 5.542, 14.013], [3.312, 6.938, 16.345], [8.7, 4.051, 14.641], [-0.433, 1.906, 16.477], [0.805, 0.441, 15.707], [2.123, 3.18, 15.151], [2.085, 9.448, 15.34], [4.957, 5.598, 18.185], [8.407, 8.42, 15.998], [6.769, 6.986, 16.589], [1.133, 1.618, 14.299], [2.679, 1.629, 16.288], [1.657, 7.758, 15.884], [8.764, 3.382, 16.331], [0.644, 4.215, 15.47], [1.763, 6.622, 14.337], [1.037, 0.045, 17.737], [5.446, 6.063, 13.955], [7.011, 7.046, 13.526], [8.48, 7.806, 18.221], [8.566, 6.065, 12.33], [6.459, 6.877, 18.343], [7.196, 2.463, 16.431], [6.91, 8.646, 14.324]]}, "run_times": ["melt and quench of 2 cells with the learned potential PET-MAD, 64 runs (170 atoms): 2,197 to 5,024 s each on 4 vCPUs (AMD EPYC, Intel Xeon).", "r²SCAN relaxation, 128 runs (170 atoms): 110 to 1,292 s each on 16 vCPUs (AMD EPYC, Intel Xeon).", "HSE06 single point, 4 runs (170 atoms): 473 to 808 s each on 16 vCPUs (AMD EPYC, Intel Xeon)."]}